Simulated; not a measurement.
{"material": "amorphous Zn₀.₉Zr₀.₁O₁.₁ on GaN", "family": "amorphous insulators on GaN and silicon carbide", "design": {"channel": "GaN", "host": "Zn", "guest": "Zr", "share": 0.1, "nitrogen": 0}, "what": "one cell of amorphous Zn₀.₉Zr₀.₁O₁.₁", "formula": "Zn58Zr6O70", "method": "Quenched from the melt with the learned potential PET-MAD, which also gave the vibrations, and relaxed with its cell in r²SCAN (our DFT code). The gap with vibrations is from one snapshot, so its difference from the gap at rest is noisy. A gap is at Γ. It passes over one filled level for every 20 anions, and up to as many empty ones that are spread over fewer than ten atoms. The optical permittivity is from r²SCAN in VASP.", "check_against_measurements": {"summary": "Barriers for holes were compared with 18 photoemission values from three groups, mostly of simple oxides on GaN. A change of insulator within one group's values was 0.63 eV off, against 1.03 eV for predicting no change, but among the metal oxides alone it was hardly better than predicting no change. Barriers for electrons failed the same check (1.6 eV off, no better than no change), and oxynitrides, the interface's own dipole and the other properties are unchecked.", "properties": {"barrier for holes": {"bar": "missed, with an error in a change of 0.63 eV, where 0.5 was allowed and predicting no change gives 1.03", "least_change_taken_as_resolved": "0.65 eV"}}, "failed": {"barrier for electrons": "an error in a change of 1.63 eV, against a bar of 0.50 and 1.60 for predicting no change"}}, "known_limit": "Against 12 measured cases on GaN and SiC, ten of this method's conduction edges were within about 0.8 eV, as often high as low. MgO's was about 3 eV too low, and that of an oxide of Al and Ti 1.5 eV too high. So a change in the barrier for electrons between insulators was no better than predicting none.", "caveats": ["By our own rule, a cell is partly crystallised if its cations' strongest Bragg peak is over half a perfect crystal's. Glassy ones have 0.15 to 0.4 of it, and some lie between.", "The hybrid's gaps of these glasses can miss those of real films by about 2 eV either way. Silica's is 9.9 eV against a measured 8.9 (Afanas'ev and Stesmans, 2000), and MgO's barriers on GaN are 2.3 eV for holes and 0.1 for electrons, against a measured 1.2 and 2.8 (Supardan and colleagues, 2019)."], "quench_ps": 15.9, "partly_crystallised": false, "density_g_cm3": 5.459, "optical_permittivity_zz": 4.276, "gap_ev": {"r2scan": 1.585, "hse06": 2.789, "dielectric_dependent_pbe0": 3.357, "dielectric_dependent_pbe0_with_vibrations": 3.208}, "cations": {"Zn": {"anions_around": 4.103, "median_bond_angstrom": 1.993}, "Zr": {"anions_around": 5.833, "median_bond_angstrom": 2.127}}, "largest_force_left_ev_angstrom": 0.046, "structure_from_learned_potential": {"lattice_angstrom": [[11.866, 0.0, 0.0], [0.0, 11.866, 0.0], [0.0, 0.0, 11.866]], "sites_fractional": [["Zn", 0.7684, 0.3787, 0.7696], ["Zn", 0.2072, 0.8859, 0.7219], ["O", 0.2088, 0.5192, 0.2007], ["O", 0.5123, 0.2786, 0.5488], ["O", 0.2045, 0.8412, 0.5652], ["O", 0.4962, 0.5029, 0.1757], ["Zn", 0.7066, 0.8039, 0.1408], ["Zn", 0.0147, 0.0607, 0.4142], ["Zn", 0.4911, 0.8671, 0.5231], ["O", 0.367, 0.3093, 0.2433], ["O", 0.8654, 0.7391, 0.3789], ["Zn", 0.2634, 0.9124, 0.1878], ["O", 0.0055, 0.5949, 0.2445], ["Zn", 0.6831, 0.277, 0.9602], ["Zr", 0.2806, 0.7483, 0.4129], ["O", 0.1917, 0.801, 0.277], ["Zn", 0.8868, 0.1929, 0.8759], ["O", 0.6269, 0.7217, 0.2569], ["Zn", 0.2872, 0.0705, 0.0334], ["O", 0.057, 0.4125, 0.044], ["O", 0.646, 0.8409, 0.5202], ["O", 0.9808, 0.7265, 0.6459], ["O", 0.8954, 0.2796, 0.7341], ["Zn", 0.7192, 0.9675, 0.9102], ["O", 0.1834, 0.6843, 0.0173], ["O", 0.0029, 0.0387, 0.2454], ["O", 0.4571, 0.6897, 0.0404], ["Zn", 0.6397, 0.2094, 0.4664], ["Zn", 0.1388, 0.6753, 0.1898], ["O", 0.6004, 0.3062, 0.3148], ["O", 0.7788, 0.6687, 0.071], ["Zn", 0.9005, 0.8155, 0.5236], ["Zn", 0.4462, 0.1381, 0.5839], ["O", 0.2581, 0.0312, 0.7894], ["O", 0.3917, 0.1456, 0.4137], ["Zn", 0.09, 0.2514, 0.0253], ["Zn", 0.709, 0.0752, 0.235], ["Zn", 0.5178, 0.2717, 0.1745], ["Zn", 0.1319, 0.6883, 0.6119], ["O", 0.7372, 0.131, 0.8993], ["Zr", 0.4611, 0.0309, 0.3043], ["O", 0.1736, 0.0958, 0.4455], ["Zn", 0.684, 0.8438, 0.7055], ["Zn", 0.1005, 0.0612, 0.8393], ["O", 0.7702, 0.3285, 0.4728], ["Zn", 0.6337, 0.5797, 0.7512], ["Zn", 0.0176, 0.9888, 0.0916], ["Zn", 0.6405, 0.1386, 0.7475], ["O", 0.5547, 0.1052, 0.1685], ["Zn", 0.2754, 0.9875, 0.5078], ["O", 0.8935, 0.6026, 0.8738], ["Zn", 0.9884, 0.6191, 0.4067], ["Zn", 0.8591, 0.6134, 0.1966], ["Zn", 0.5241, 0.9726, 0.072], ["O", 0.9254, 0.5165, 0.5164], ["Zn", 0.3253, 0.7234, 0.9475], ["O", 0.5048, 0.5318, 0.6559], ["O", 0.4148, 0.7177, 0.5427], ["O", 0.8015, 0.8389, 0.8544], ["Zr", 0.4289, 0.9797, 0.7985], ["O", 0.8929, 0.9611, 0.4399], ["O", 0.8063, 0.2039, 0.2072], ["O", 0.1295, 0.3671, 0.5584], ["Zn", 0.767, 0.5336, 0.9767], ["O", 0.9761, 0.2018, 0.4965], ["Zn", 0.4704, 0.735, 0.2023], ["Zn", 0.9784, 0.4738, 0.9195], ["Zn", 0.2718, 0.2059, 0.7964], ["Zn", 0.9874, 0.371, 0.4674], ["O", 0.6196, 0.309, 0.7843], ["O", 0.3146, 0.0712, 0.2059], ["Zn", 0.1304, 0.1986, 0.565], ["Zn", 0.4958, 0.3713, 0.6783], ["O", 0.8219, 0.8995, 0.6404], ["Zr", 0.7722, 0.3399, 0.2987], ["O", 0.3713, 0.4599, 0.4394], ["O", 0.7754, 0.9381, 0.1886], ["O", 0.6289, 0.8687, 0.008], ["Zn", 0.2326, 0.4864, 0.5235], ["Zn", 0.4666, 0.2741, 0.8751], ["O", 0.6017, 0.9725, 0.7786], ["O", 0.378, 0.5836, 0.8608], ["O", 0.3876, 0.6591, 0.3211], ["O", 0.1343, 0.2544, 0.1949], ["Zn", 0.8477, 0.2101, 0.5892], ["Zn", 0.6958, 0.7336, 0.4073], ["Zn", 0.3528, 0.4959, 0.2712], ["Zn", 0.1871, 0.5188, 0.0315], ["O", 0.246, 0.2134, 0.9701], ["O", 0.9747, 0.8329, 0.0624], ["O", 0.7585, 0.4845, 0.2169], ["Zr", 0.4719, 0.5107, 0.0102], ["Zn", 0.052, 0.344, 0.7136], ["O", 0.9533, 0.3543, 0.3059], ["O", 0.3443, 0.8116, 0.801], ["Zn", 0.8907, 0.8998, 0.2888], ["O", 0.3775, 0.9042, 0.4021], ["Zn", 0.8783, 0.7489, 0.9643], ["O", 0.3221, 0.4331, 0.0074], ["O", 0.8122, 0.3787, 0.9366], ["Zn", 0.258, 0.4756, 0.8], ["Zn", 0.0691, 0.431, 0.2176], ["O", 0.1203, 0.1929, 0.7292], ["O", 0.5367, 0.3258, 0.0147], ["O", 0.2542, 0.5895, 0.6632], ["O", 0.7635, 0.5172, 0.6832], ["Zn", 0.2842, 0.3077, 0.106], ["O", 0.0725, 0.8948, 0.8179], ["Zn", 0.9292, 0.8586, 0.7536], ["O", 0.0058, 0.1237, 0.9625], ["Zn", 0.619, 0.5547, 0.267], ["Zn", 0.9764, 0.1992, 0.2351], ["O", 0.0965, 0.4649, 0.8065], ["O", 0.411, 0.9835, 0.6126], ["Zn", 0.1066, 0.8218, 0.9667], ["Zn", 0.7379, 0.9854, 0.5111], ["Zr", 0.4047, 0.6671, 0.7087], ["O", 0.4563, 0.1502, 0.7634], ["O", 0.4385, 0.8932, 0.1892], ["O", 0.6225, 0.0576, 0.3854], ["O", 0.5703, 0.7334, 0.7633], ["O", 0.6436, 0.571, 0.4356], ["O", 0.1556, 0.6294, 0.4544], ["O", 0.1798, 0.9487, 0.0484], ["O", 0.3553, 0.3478, 0.7707], ["Zn", 0.4872, 0.57, 0.4847], ["Zn", 0.4396, 0.3125, 0.4004], ["O", 0.7108, 0.1266, 0.5988], ["Zn", 0.9073, 0.5957, 0.7051], ["Zn", 0.7614, 0.4917, 0.5176], ["Zn", 0.585, 0.7334, 0.9324], ["O", 0.4211, 0.0162, 0.9598], ["Zn", 0.2425, 0.1784, 0.3061], ["O", 0.6157, 0.5584, 0.9168]]}, "structure_after_r2scan": {"lattice_angstrom": [[12.022, -0.046, -0.041], [-0.046, 11.867, -0.014], [-0.041, -0.014, 11.641]], "sites_fractional": [["Zn", 0.7728, 0.3847, 0.7705], ["Zn", 0.2131, 0.8856, 0.7274], ["O", 0.2058, 0.5188, 0.2041], ["O", 0.5167, 0.2796, 0.545], ["O", 0.2099, 0.837, 0.5694], ["O", 0.4928, 0.4976, 0.1781], ["Zn", 0.6961, 0.807, 0.1442], ["Zn", 0.0099, 0.0463, 0.4102], ["Zn", 0.49, 0.863, 0.5226], ["O", 0.3685, 0.3075, 0.2451], ["O", 0.8458, 0.6938, 0.3935], ["Zn", 0.2641, 0.9107, 0.1872], ["O", 0.0033, 0.5971, 0.25], ["Zn", 0.6847, 0.2846, 0.9568], ["Zr", 0.2794, 0.7448, 0.4165], ["O", 0.1911, 0.8035, 0.2802], ["Zn", 0.8864, 0.1909, 0.8724], ["O", 0.6207, 0.7213, 0.2605], ["Zn", 0.2935, 0.0756, 0.0322], ["O", 0.0526, 0.4156, 0.0459], ["O", 0.6431, 0.8394, 0.5239], ["O", 0.9825, 0.727, 0.639], ["O", 0.8964, 0.2826, 0.7333], ["Zn", 0.721, 0.9699, 0.9171], ["O", 0.1791, 0.6867, 0.0196], ["O", 0.0117, 0.0521, 0.2347], ["O", 0.4542, 0.6858, 0.0445], ["Zn", 0.6415, 0.2108, 0.4641], ["Zn", 0.1373, 0.6731, 0.1992], ["O", 0.6051, 0.3053, 0.3123], ["O", 0.788, 0.6803, 0.0833], ["Zn", 0.8967, 0.8065, 0.5068], ["Zn", 0.4474, 0.1374, 0.5823], ["O", 0.2651, 0.0337, 0.7876], ["O", 0.3875, 0.14, 0.4192], ["Zn", 0.0911, 0.2597, 0.0199], ["Zn", 0.7045, 0.0818, 0.2309], ["Zn", 0.5153, 0.2733, 0.1736], ["Zn", 0.1329, 0.6859, 0.6186], ["O", 0.7395, 0.1343, 0.9019], ["Zr", 0.4592, 0.031, 0.3048], ["O", 0.1686, 0.0842, 0.4432], ["Zn", 0.6895, 0.8486, 0.7026], ["Zn", 0.1068, 0.0602, 0.8355], ["O", 0.7743, 0.3295, 0.4715], ["Zn", 0.6331, 0.5801, 0.7555], ["Zn", 0.0368, 0.0101, 0.0766], ["Zn", 0.6459, 0.139, 0.7444], ["O", 0.5498, 0.1077, 0.1692], ["Zn", 0.2777, 0.985, 0.5078], ["O", 0.8984, 0.6131, 0.8764], ["Zn", 0.9923, 0.6028, 0.4183], ["Zn", 0.8498, 0.6308, 0.2286], ["Zn", 0.5231, 0.9769, 0.067], ["O", 0.9308, 0.5053, 0.5361], ["Zn", 0.3227, 0.7197, 0.9528], ["O", 0.5025, 0.5291, 0.6628], ["O", 0.4158, 0.7127, 0.5421], ["O", 0.8104, 0.85, 0.8537], ["Zr", 0.4365, 0.979, 0.7972], ["O", 0.8917, 0.9382, 0.4036], ["O", 0.8064, 0.2072, 0.2034], ["O", 0.1305, 0.3593, 0.5563], ["Zn", 0.7684, 0.5418, 0.9937], ["O", 0.9737, 0.1889, 0.4927], ["Zn", 0.4661, 0.7373, 0.2058], ["Zn", 0.9758, 0.4816, 0.9208], ["Zn", 0.2694, 0.2073, 0.7941], ["Zn", 0.9849, 0.3617, 0.4725], ["O", 0.6269, 0.3092, 0.7829], ["O", 0.3129, 0.0707, 0.2062], ["Zn", 0.1278, 0.1908, 0.5612], ["Zn", 0.5001, 0.3674, 0.6814], ["O", 0.8285, 0.899, 0.6266], ["Zr", 0.7709, 0.3441, 0.2937], ["O", 0.3669, 0.4565, 0.4428], ["O", 0.7644, 0.9487, 0.1688], ["O", 0.6213, 0.868, 0.0036], ["Zn", 0.2304, 0.4834, 0.5273], ["Zn", 0.4674, 0.258, 0.878], ["O", 0.6061, 0.9727, 0.7782], ["O", 0.3791, 0.5825, 0.8633], ["O", 0.381, 0.6574, 0.319], ["O", 0.1344, 0.2595, 0.1962], ["Zn", 0.8473, 0.2099, 0.5871], ["Zn", 0.6847, 0.7234, 0.4177], ["Zn", 0.3503, 0.4944, 0.2723], ["Zn", 0.1836, 0.5203, 0.032], ["O", 0.2422, 0.2155, 0.9697], ["O", 0.9739, 0.8523, 0.0774], ["O", 0.7561, 0.4891, 0.2105], ["Zr", 0.4705, 0.507, 0.0099], ["Zn", 0.0534, 0.3438, 0.7139], ["O", 0.9508, 0.3584, 0.3084], ["O", 0.3491, 0.8132, 0.8078], ["Zn", 0.905, 0.9181, 0.2337], ["O", 0.378, 0.9004, 0.4003], ["Zn", 0.8777, 0.7603, 0.9719], ["O", 0.3175, 0.4355, 0.0085], ["O", 0.8111, 0.3899, 0.9405], ["Zn", 0.261, 0.4707, 0.8049], ["Zn", 0.0635, 0.437, 0.2197], ["O", 0.1191, 0.1906, 0.7275], ["O", 0.5361, 0.3262, 0.0118], ["O", 0.2547, 0.5885, 0.6678], ["O", 0.7615, 0.5237, 0.6854], ["Zn", 0.2791, 0.3124, 0.1104], ["O", 0.0751, 0.8941, 0.819], ["Zn", 0.9336, 0.8582, 0.7451], ["O", 0.0102, 0.1286, 0.9559], ["Zn", 0.6164, 0.553, 0.2652], ["Zn", 0.9738, 0.2081, 0.2361], ["O", 0.1003, 0.4605, 0.8135], ["O", 0.4126, 0.9782, 0.6138], ["Zn", 0.1019, 0.8224, 0.9731], ["Zn", 0.7389, 0.9804, 0.4981], ["Zr", 0.4068, 0.6673, 0.7115], ["O", 0.4669, 0.1488, 0.7528], ["O", 0.4364, 0.8957, 0.184], ["O", 0.6213, 0.054, 0.3837], ["O", 0.5705, 0.7347, 0.7619], ["O", 0.6373, 0.56, 0.4374], ["O", 0.156, 0.6252, 0.4571], ["O", 0.1883, 0.9497, 0.0416], ["O", 0.359, 0.3429, 0.774], ["Zn", 0.4855, 0.5602, 0.4899], ["Zn", 0.4333, 0.3095, 0.4027], ["O", 0.7145, 0.1223, 0.5929], ["Zn", 0.9083, 0.5967, 0.7035], ["Zn", 0.7646, 0.4926, 0.5186], ["Zn", 0.5771, 0.7311, 0.9334], ["O", 0.4311, 0.0463, 0.9545], ["Zn", 0.2301, 0.1704, 0.3037], ["O", 0.6175, 0.5614, 0.9251]]}, "run_times": ["r²SCAN and HSE06 on the channel's crystal in our DFT code (4 atoms): 11 s on 16 vCPUs (Intel Xeon).", "melt, quench and vibrations of the glass with PET-MAD, 6 runs (134 atoms): 2,871 to 3,085 s each on 4 vCPUs (AMD EPYC).", "r²SCAN relaxation of the glass in our DFT code, 6 runs (134 atoms): 192 to 820 s each on 16 vCPUs (AMD EPYC, Intel Xeon).", "levels of the glass in our DFT code, once with HSE06 and twice with dielectric-dependent PBE0, 6 runs (134 atoms): 472 to 1,155 s each on 16 vCPUs (AMD EPYC, Intel Xeon).", "melt and quench of the insulator on the channel with PET-MAD, 10 runs (318 atoms): 826 to 4,331 s each on 16 vCPUs (AMD EPYC, Intel Xeon).", "r²SCAN relaxation of the stack in our DFT code, 10 runs (408 atoms): 367 to 699 s each on 16 vCPUs (AMD EPYC, Intel Xeon)."]}